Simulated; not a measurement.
{"series": "A free film of polar orthorhombic (Pca2₁) ZrO2 with (011) faces, at its crystal's own lattice, bare", "what_changes": "the thickness", "about": "These values are gathered from the members' own records, and the series may have further members that aren't given here. A pair of members is compared in the methods that have both. The methods disagree on it if two put it in opposite orders, each by more than any stated margin, and it's otherwise too close to tell if one is within that margin. Signs are counted likewise. A percentage is null where the mean size is within the margin. Agreement between methods doesn't show that they're right.", "quantities": [{"quantity": "the film's energy over the compound's usual crystal, in meV per cation", "methods_and_checks": ["Single points, in VASP unless another code is named, on r²SCAN+rVV10 structures that the learned potential PET-MAD searched, at 0 K with static nuclei. One-shot HSE06 is HSE06's energy and levels on r²SCAN+rVV10's orbitals, without self-consistency. r²SCAN+rVV10's bare surface energies, as means over Wulff shapes, against 17 measured on oxides, nearly all by calorimetry on powders: 28% off on average (our mark is 25%), and 7 are too large in size; the changes between them are 79% off (mark 50%), and 37 of 49 go the right way. This missed our marks. The measurements disagree too: monoclinic ZrO2 has 3.45 J/m² by its heat of solution (Radha et al., 2009), and 1.93 by that of adsorbing water (Drazin and Castro, 2015). r²SCAN+rVV10's shifts of the outer atoms, against 18 from diffraction on TiO2, Al2O3, MgO and ZnO: 64% off on average (our mark is 40%), and 12 are too large in size; 16 of 18 have the right sign. This missed our marks. A search with twice the effort, from another seed, found a lower form, by over 0.02 J/m², in 0 of 40 bare films that keep their phase. The largest gain was 0.00 J/m², or 0% of their mean surface energy. The records give the forms so found, but a film with no such start may have missed as much."], "members": [{"member": "3 layers", "note": "It has left its phase, as it was cut.", "r²SCAN+rVV10": 1338.9, "r²SCAN": 1170.0, "PBEsol": 1106.3, "LDA": 1306.8, "one-shot HSE06": 1085.2, "HSE06": 1084.9}, {"member": "4 layers", "note": "It has left its phase, as it was cut.", "r²SCAN+rVV10": 871.9, "r²SCAN": 749.1, "PBEsol": 689.6, "LDA": 807.9, "one-shot HSE06": 694.5, "HSE06": 692.0}, {"member": "5 layers", "note": "A film that we count as having left this phase is 0.09 J/m² lower in r²SCAN+rVV10. Its faces have over 11 μC/cm² of uncancelled charge.", "r²SCAN+rVV10": 949.9, "r²SCAN": 854.8, "PBEsol": 809.0, "LDA": 905.0, "one-shot HSE06": 817.6, "HSE06": 816.7}, {"member": "6 layers", "note": "A film that we count as having left this phase is 0.50 J/m² lower in r²SCAN+rVV10. Its faces have over 11 μC/cm² of uncancelled charge. Any faces with which it leaves its phase are passed over, so its faces needn't be those that it has at other thicknesses.", "r²SCAN+rVV10": 825.2, "r²SCAN": 744.6, "PBEsol": 707.4, "LDA": 793.5, "one-shot HSE06": 710.5, "HSE06": 710.4}, {"member": "7 layers", "note": "A film that we count as having left this phase is 0.17 J/m² lower in r²SCAN+rVV10. Its faces have over 11 μC/cm² of uncancelled charge. Any faces with which it leaves its phase are passed over, so its faces needn't be those that it has at other thicknesses.", "r²SCAN+rVV10": 692.6, "r²SCAN": 626.6, "PBEsol": 594.2, "LDA": 658.9, "one-shot HSE06": 600.8, "HSE06": 600.2}, {"member": "8 layers", "note": "A film that we count as having left this phase is 0.37 J/m² lower in r²SCAN+rVV10. Its faces have over 11 μC/cm² of uncancelled charge. Any faces with which it leaves its phase are passed over, so its faces needn't be those that it has at other thicknesses.", "r²SCAN+rVV10": 606.6, "r²SCAN": 548.9, "PBEsol": 516.7, "LDA": 572.0, "one-shot HSE06": 525.0, "HSE06": 524.7}, {"member": "10 layers", "note": "A film that we count as having left this phase is 0.49 J/m² lower in r²SCAN+rVV10. Its faces have over 11 μC/cm² of uncancelled charge. Any faces with which it leaves its phase are passed over, so its faces needn't be those that it has at other thicknesses.", "r²SCAN+rVV10": 532.1, "r²SCAN": 487.7, "PBEsol": 465.9, "LDA": 512.7, "one-shot HSE06": 470.0}, {"member": "12 layers", "note": "A film that we count as having left this phase is 0.49 J/m² lower in r²SCAN+rVV10. Its faces have over 11 μC/cm² of uncancelled charge. Any faces with which it leaves its phase are passed over, so its faces needn't be those that it has at other thicknesses.", "r²SCAN+rVV10": 458.4, "r²SCAN": 424.2, "PBEsol": 405.0, "LDA": 441.9, "one-shot HSE06": 412.1}, {"member": "16 layers", "note": "It has left its phase, as it was cut.", "r²SCAN+rVV10": 293.7, "r²SCAN": 263.8, "PBEsol": 249.2, "LDA": 281.4, "one-shot HSE06": 255.2}], "agreement": {"margin": 3.0, "all methods": {"on_each_member's_sign": {"agree": 9, "disagree": 0}, "on_each_pair's_order": {"agree": 35, "disagree": 1}}, "r²SCAN against r²SCAN+rVV10": {"on_each_member's_sign": {"agree": 9, "disagree": 0}, "on_each_pair's_order": {"agree": 36, "disagree": 0}, "mean_difference": -77.7, "mean_absolute_difference_as_percent_of_the_mean_size": 10.6, "mean_absolute_difference_in_changes_between_members_as_percent_of_their_mean_size": 14.4}, "PBEsol against r²SCAN+rVV10": {"on_each_member's_sign": {"agree": 9, "disagree": 0}, "on_each_pair's_order": {"agree": 35, "disagree": 1}, "mean_difference": -114.0, "mean_absolute_difference_as_percent_of_the_mean_size": 15.6, "mean_absolute_difference_in_changes_between_members_as_percent_of_their_mean_size": 20.1}, "LDA against r²SCAN+rVV10": {"on_each_member's_sign": {"agree": 9, "disagree": 0}, "on_each_pair's_order": {"agree": 36, "disagree": 0}, "mean_difference": -32.1, "mean_absolute_difference_as_percent_of_the_mean_size": 4.4, "mean_absolute_difference_in_changes_between_members_as_percent_of_their_mean_size": 5.0}, "one-shot HSE06 against r²SCAN+rVV10": {"on_each_member's_sign": {"agree": 9, "disagree": 0}, "on_each_pair's_order": {"agree": 35, "disagree": 1}, "mean_difference": -111.0, "mean_absolute_difference_as_percent_of_the_mean_size": 15.2, "mean_absolute_difference_in_changes_between_members_as_percent_of_their_mean_size": 21.8}, "HSE06 against r²SCAN+rVV10": {"on_each_member's_sign": {"agree": 6, "disagree": 0}, "on_each_pair's_order": {"agree": 14, "disagree": 1}, "mean_difference": -143.0, "mean_absolute_difference_as_percent_of_the_mean_size": 16.2, "mean_absolute_difference_in_changes_between_members_as_percent_of_their_mean_size": 25.5}}}, {"quantity": "the film's gap, in eV", "methods_and_checks": ["Single points, in VASP unless another code is named, on r²SCAN+rVV10 structures that the learned potential PET-MAD searched, at 0 K with static nuclei. One-shot HSE06 is HSE06's energy and levels on r²SCAN+rVV10's orbitals, without self-consistency. The crystals' ionisation energies in HSE06, one-shot or self-consistent, against 9 from photoemission on oxides and GaN: 7% off on average (our mark is 10%), and 3 are too large in size; the changes between them are 71% off (mark 50%), and 24 of 27 go the right way. This missed our marks. A search with twice the effort, from another seed, found a lower form, by over 0.02 J/m², in 0 of 40 bare films that keep their phase. The largest gain was 0.00 J/m², or 0% of their mean surface energy. The records give the forms so found, but a film with no such start may have missed as much. One-shot gaps are wider than self-consistent ones by 10% in TiO2, 32% in CeO2, and within 5% of them in our other compounds that had both."], "members": [{"member": "3 layers", "note": "It has left its phase, as it was cut.", "r²SCAN+rVV10": 4.02, "one-shot HSE06": 5.22, "HSE06": 5.06}, {"member": "4 layers", "note": "It has left its phase, as it was cut.", "r²SCAN+rVV10": 4.1, "one-shot HSE06": 5.28, "HSE06": 5.19}, {"member": "5 layers", "note": "A film that we count as having left this phase is 0.09 J/m² lower in r²SCAN+rVV10. Its faces have over 11 μC/cm² of uncancelled charge.", "r²SCAN+rVV10": 3.03, "one-shot HSE06": 4.15, "HSE06": 3.92}, {"member": "6 layers", "note": "A film that we count as having left this phase is 0.50 J/m² lower in r²SCAN+rVV10. Its faces have over 11 μC/cm² of uncancelled charge. Any faces with which it leaves its phase are passed over, so its faces needn't be those that it has at other thicknesses.", "r²SCAN+rVV10": 3.46, "one-shot HSE06": 4.66, "HSE06": 4.4}, {"member": "7 layers", "note": "A film that we count as having left this phase is 0.17 J/m² lower in r²SCAN+rVV10. Its faces have over 11 μC/cm² of uncancelled charge. Any faces with which it leaves its phase are passed over, so its faces needn't be those that it has at other thicknesses.", "r²SCAN+rVV10": 2.74, "one-shot HSE06": 3.87, "HSE06": 3.6}, {"member": "8 layers", "note": "A film that we count as having left this phase is 0.37 J/m² lower in r²SCAN+rVV10. Its faces have over 11 μC/cm² of uncancelled charge. Any faces with which it leaves its phase are passed over, so its faces needn't be those that it has at other thicknesses.", "r²SCAN+rVV10": 2.87, "one-shot HSE06": 3.99, "HSE06": 3.73}, {"member": "10 layers", "note": "A film that we count as having left this phase is 0.49 J/m² lower in r²SCAN+rVV10. Its faces have over 11 μC/cm² of uncancelled charge. Any faces with which it leaves its phase are passed over, so its faces needn't be those that it has at other thicknesses.", "r²SCAN+rVV10": 2.54, "one-shot HSE06": 3.73}, {"member": "12 layers", "note": "A film that we count as having left this phase is 0.49 J/m² lower in r²SCAN+rVV10. Its faces have over 11 μC/cm² of uncancelled charge. Any faces with which it leaves its phase are passed over, so its faces needn't be those that it has at other thicknesses.", "r²SCAN+rVV10": 1.97, "one-shot HSE06": 3.15}, {"member": "16 layers", "note": "It has left its phase, as it was cut.", "r²SCAN+rVV10": 4.13, "one-shot HSE06": 5.32}], "agreement": {"margin": 0.05, "all methods": {"on_each_member's_sign": {"agree": 9, "disagree": 0}, "on_each_pair's_order": {"agree": 35, "disagree": 0, "too_close_to_tell": 1}}, "one-shot HSE06 against r²SCAN+rVV10": {"on_each_member's_sign": {"agree": 9, "disagree": 0}, "on_each_pair's_order": {"agree": 35, "disagree": 0, "too_close_to_tell": 1}, "mean_difference": 1.17, "mean_absolute_difference_as_percent_of_the_mean_size": 36.4, "mean_absolute_difference_in_changes_between_members_as_percent_of_their_mean_size": 4.2}, "HSE06 against r²SCAN+rVV10": {"on_each_member's_sign": {"agree": 6, "disagree": 0}, "on_each_pair's_order": {"agree": 15, "disagree": 0}, "mean_difference": 0.947, "mean_absolute_difference_as_percent_of_the_mean_size": 28.1, "mean_absolute_difference_in_changes_between_members_as_percent_of_their_mean_size": 16.3}}}, {"quantity": "the vacuum's level beside the polarisation's negative face, over that beside its positive one, in eV", "methods_and_checks": ["Single points, in VASP unless another code is named, on r²SCAN+rVV10 structures that the learned potential PET-MAD searched, at 0 K with static nuclei. One-shot HSE06 is HSE06's energy and levels on r²SCAN+rVV10's orbitals, without self-consistency. It hasn't been checked against measurements. A search with twice the effort, from another seed, found a lower form, by over 0.02 J/m², in 0 of 40 bare films that keep their phase. The largest gain was 0.00 J/m², or 0% of their mean surface energy. The records give the forms so found, but a film with no such start may have missed as much."], "members": [{"member": "3 layers", "note": "It has left its phase, as it was cut.", "r²SCAN+rVV10": 1.33, "r²SCAN": 1.33, "PBEsol": 1.23, "LDA": 1.23}, {"member": "4 layers", "note": "It has left its phase, as it was cut.", "r²SCAN+rVV10": 0.0, "r²SCAN": 0.0, "PBEsol": 0.0, "LDA": 0.0}, {"member": "5 layers", "note": "A film that we count as having left this phase is 0.09 J/m² lower in r²SCAN+rVV10. Its faces have over 11 μC/cm² of uncancelled charge.", "r²SCAN+rVV10": 1.31, "r²SCAN": 1.32, "PBEsol": 1.2, "LDA": 1.21}, {"member": "6 layers", "note": "A film that we count as having left this phase is 0.50 J/m² lower in r²SCAN+rVV10. Its faces have over 11 μC/cm² of uncancelled charge. Any faces with which it leaves its phase are passed over, so its faces needn't be those that it has at other thicknesses.", "r²SCAN+rVV10": 1.06, "r²SCAN": 1.07, "PBEsol": 0.95, "LDA": 0.96}, {"member": "7 layers", "note": "A film that we count as having left this phase is 0.17 J/m² lower in r²SCAN+rVV10. Its faces have over 11 μC/cm² of uncancelled charge. Any faces with which it leaves its phase are passed over, so its faces needn't be those that it has at other thicknesses.", "r²SCAN+rVV10": 1.62, "r²SCAN": 1.64, "PBEsol": 1.48, "LDA": 1.49}, {"member": "8 layers", "note": "A film that we count as having left this phase is 0.37 J/m² lower in r²SCAN+rVV10. Its faces have over 11 μC/cm² of uncancelled charge. Any faces with which it leaves its phase are passed over, so its faces needn't be those that it has at other thicknesses.", "r²SCAN+rVV10": 1.7, "r²SCAN": 1.73, "PBEsol": 1.56, "LDA": 1.57}, {"member": "10 layers", "note": "A film that we count as having left this phase is 0.49 J/m² lower in r²SCAN+rVV10. Its faces have over 11 μC/cm² of uncancelled charge. Any faces with which it leaves its phase are passed over, so its faces needn't be those that it has at other thicknesses.", "r²SCAN+rVV10": 1.93, "r²SCAN": 1.92, "PBEsol": 1.73, "LDA": 1.75}, {"member": "12 layers", "note": "A film that we count as having left this phase is 0.49 J/m² lower in r²SCAN+rVV10. Its faces have over 11 μC/cm² of uncancelled charge. Any faces with which it leaves its phase are passed over, so its faces needn't be those that it has at other thicknesses.", "r²SCAN+rVV10": 2.31, "r²SCAN": 2.3, "PBEsol": 2.06, "LDA": 2.08}, {"member": "16 layers", "note": "It has left its phase, as it was cut.", "r²SCAN+rVV10": 0.0, "r²SCAN": 0.0, "PBEsol": 0.0, "LDA": 0.0}], "agreement": {"margin": 0.05, "all methods": {"on_each_member's_sign": {"agree": 7, "disagree": 0, "too_close_to_tell": 2}, "on_each_pair's_order": {"agree": 34, "disagree": 0, "too_close_to_tell": 2}}, "r²SCAN against r²SCAN+rVV10": {"on_each_member's_sign": {"agree": 7, "disagree": 0, "too_close_to_tell": 2}, "on_each_pair's_order": {"agree": 34, "disagree": 0, "too_close_to_tell": 2}, "mean_difference": 0.00556, "mean_absolute_difference_as_percent_of_the_mean_size": 0.8, "mean_absolute_difference_in_changes_between_members_as_percent_of_their_mean_size": 1.7}, "PBEsol against r²SCAN+rVV10": {"on_each_member's_sign": {"agree": 7, "disagree": 0, "too_close_to_tell": 2}, "on_each_pair's_order": {"agree": 34, "disagree": 0, "too_close_to_tell": 2}, "mean_difference": -0.117, "mean_absolute_difference_as_percent_of_the_mean_size": 9.3, "mean_absolute_difference_in_changes_between_members_as_percent_of_their_mean_size": 10.3}, "LDA against r²SCAN+rVV10": {"on_each_member's_sign": {"agree": 7, "disagree": 0, "too_close_to_tell": 2}, "on_each_pair's_order": {"agree": 34, "disagree": 0, "too_close_to_tell": 2}, "mean_difference": -0.108, "mean_absolute_difference_as_percent_of_the_mean_size": 8.6, "mean_absolute_difference_in_changes_between_members_as_percent_of_their_mean_size": 9.3}}}, {"quantity": "the polar shift in the film's middle, as a percentage of the crystal's", "methods_and_checks": ["Single points, in VASP unless another code is named, on r²SCAN+rVV10 structures that the learned potential PET-MAD searched, at 0 K with static nuclei. One-shot HSE06 is HSE06's energy and levels on r²SCAN+rVV10's orbitals, without self-consistency. It hasn't been checked against measurements. A search with twice the effort, from another seed, found a lower form, by over 0.02 J/m², in 0 of 40 bare films that keep their phase. The largest gain was 0.00 J/m², or 0% of their mean surface energy. The records give the forms so found, but a film with no such start may have missed as much."], "members": [{"member": "3 layers", "note": "It has left its phase, as it was cut."}, {"member": "4 layers", "note": "It has left its phase, as it was cut."}, {"member": "5 layers", "note": "A film that we count as having left this phase is 0.09 J/m² lower in r²SCAN+rVV10. Its faces have over 11 μC/cm² of uncancelled charge.", "r²SCAN+rVV10": 80.0}, {"member": "6 layers", "note": "A film that we count as having left this phase is 0.50 J/m² lower in r²SCAN+rVV10. Its faces have over 11 μC/cm² of uncancelled charge. Any faces with which it leaves its phase are passed over, so its faces needn't be those that it has at other thicknesses.", "r²SCAN+rVV10": 73.0}, {"member": "7 layers", "note": "A film that we count as having left this phase is 0.17 J/m² lower in r²SCAN+rVV10. Its faces have over 11 μC/cm² of uncancelled charge. Any faces with which it leaves its phase are passed over, so its faces needn't be those that it has at other thicknesses.", "r²SCAN+rVV10": 63.0}, {"member": "8 layers", "note": "A film that we count as having left this phase is 0.37 J/m² lower in r²SCAN+rVV10. Its faces have over 11 μC/cm² of uncancelled charge. Any faces with which it leaves its phase are passed over, so its faces needn't be those that it has at other thicknesses.", "r²SCAN+rVV10": 37.0}, {"member": "10 layers", "note": "A film that we count as having left this phase is 0.49 J/m² lower in r²SCAN+rVV10. Its faces have over 11 μC/cm² of uncancelled charge. Any faces with which it leaves its phase are passed over, so its faces needn't be those that it has at other thicknesses.", "r²SCAN+rVV10": 59.0}, {"member": "12 layers", "note": "A film that we count as having left this phase is 0.49 J/m² lower in r²SCAN+rVV10. Its faces have over 11 μC/cm² of uncancelled charge. Any faces with which it leaves its phase are passed over, so its faces needn't be those that it has at other thicknesses.", "r²SCAN+rVV10": 63.0}, {"member": "16 layers", "note": "It has left its phase, as it was cut."}]}]}